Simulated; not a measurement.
{"formula": "Rb2Cu3PuF12", "space_group": "P-1", "property": "relaxed structure and formation energy", "method": {"name": "r²SCAN+U (U = 1 eV on Pu)", "program": "dft", "known_error": "On 18 oxides and halides of Np and Pu in our tests, each left out of the fit of its elements' energies, it missed measured formation enthalpies by 0.04 eV per atom on average, but, partly against estimated enthalpies, it put some halides 0.05 to 0.27 too low."}, "notes": ["A learned potential took the relaxation's first steps, and DFT finished it. No distortion of lower symmetry was looked for, except any that an order of spins or orbitals brings, so the crystal may be unstable against one.", "The values with spin–orbit coupling rest on a further run, with no atom moved and the spins started along c. All the others leave it out.", "The hull is built from a list of measured and predicted phases of these elements, in the same method. Most of those were relaxed by a learned potential and then loosely by DFT, which in a few left the potential's cell as it was.", "The energies of the metals with a U, and of O₂, F₂ and Cl₂, each have a shift that is fitted to measured formation enthalpies.", "The density takes Pu's mass number as 244.", "A label such as Cu1 counts that element's sites, in the structure's order.", "The crystal's structure is within 0.1 Å of space group C2/m.", "The formation energy is relative to bcc Rb, fcc Cu, Pu's fitted energy and F₂'s fitted energy.", "Our list of phases has no other structure of this formula, so none was compared.", "The moments on plutonium are the spins alone, without the orbital moment, which opposes the spin and is usually as large or larger. The real moments on plutonium, and their order, may be quite different, or they may vanish.", "Plutonium has no stable isotope, so this crystal is radioactive.", "The formation energy isn't corrected for spin–orbit coupling.", "r²SCAN+U can choose the wrong magnetic order, or give one to a crystal that really has none."], "caution": "Some of these results are doubtful; see the notes after them.", "values": {"formation_energy_eV_per_atom": -2.666, "energy_above_hull_meV_per_atom": 62, "band_gap_eV": 1.08, "gap_is_direct": true, "least_direct_gap_eV": 1.08, "density_g_per_cm3": 4.56, "volume_Å3_per_atom": 16.88, "magnetic_order": "ferrimagnetic", "kind_of_order_is_decided_in_this_method": true, "net_moment_μB_per_formula_unit": 3.0, "band_gap_with_spin_orbit_eV": 1.06, "dimensions_of_bonding": 3, "is_polar": false, "nearest_neighbours_Å": {"Cu–F": 1.89, "Pu–F": 2.16, "Rb–F": 3.07}, "neighbours": {"Rb": "13 F at 3.07 to 3.66 Å [2 more F at 4.11 to 4.13 Å]", "Cu1, Cu2 and Cu3": "6 F (4 at 1.89 to 1.91 and 2 at 2.29 to 2.33 Å) [CuF₆ octahedron, uneven bonds, angles 84 to 96°]", "Pu": "6 F (2 at 2.16 and 4 at 2.17 Å) [PuF₆ octahedron, angles 79 to 101°]", "F1, F4 and F5": "2 Cu at 1.89 to 1.91 Å (142 to 144° apart) and 2 Rb at 3.07 to 3.42 Å", "F2": "1 Pu at 2.17 Å, 1 Cu at 2.29 Å and 3 Rb (1 at 3.18, 1 at 3.64 and 1 at 3.66 Å)", "F3 and F6": "1 Pu at 2.16 to 2.17 Å, 1 Cu at 2.31 to 2.33 Å and 2 Rb (1 at 3.10 to 3.11 and 1 at 3.50 to 3.53 Å)"}, "shortest_distances_of_other_pairs_Å": {"Cu–Cu": 3.59, "Rb–Cu": 3.84, "Cu–Pu": 3.97}, "lowest_mixture_of_other_formulas": [{"formula": "RbCuF3", "space_group": "I4/mcm", "share_of_atoms": 0.463, "formation_energy_eV_per_atom": -2.392, "structure_is_from": "the Materials Project"}, {"formula": "RbPu3F13", "space_group": "Pmc2_1", "share_of_atoms": 0.315, "formation_energy_eV_per_atom": -3.844, "structure_is_by_analogy": true}, {"formula": "CuF2", "space_group": "P2_1/c", "share_of_atoms": 0.222, "formation_energy_eV_per_atom": -1.847, "structure_is_from": "the Materials Project"}], "energy_above_that_mixture_meV_per_atom": 62}, "structure": {"cell": {"a": 7.187, "b": 7.194, "c": 7.947, "alpha": 90.06, "beta": 116.86, "gamma": 119.92}, "sites": [["Rb", "2i", 0.3362, 0.4601, 0.7086], ["Cu", "1a", 0, 0, 0], ["Cu", "1c", 0, 0.5, 0], ["Cu", "1d", 0.5, 0, 0], ["Pu", "1f", 0.5, 0, 0.5], ["F", "2i", 0.0927, 0.2959, 0.0003], ["F", "2i", 0.2407, 0.6459, 0.3357], ["F", "2i", 0.2717, 0.1244, 0.3404], ["F", "2i", 0.276, 0.0799, 0.9725], ["F", "2i", 0.3, 0.7013, 1], ["F", "2i", 0.3093, 0.8769, 0.6614]], "relaxed_in": "r²SCAN+U (U = 1 eV on Pu)", "before_relaxation": {"source": "a calculated one from the Alexandria database", "space_group": "R-3m", "cell": {"a": 7.266, "c": 20.927}, "sites": [["Rb", "6c", 0, 0, 0.4064], ["Cu", "9d", 0.5, 0, 0.5], ["Pu", "3a", 0, 0, 0], ["F", "18h", 0.133, 0.867, 0.1786], ["F", "18h", 0.1432, 0.8568, 0.9452]]}}, "notes_on_the_results": {"notes": ["The crystal's relaxation began in space group R-3m with 18 atoms in the primitive cell, and didn't keep that symmetry.", "Through its 6 F, each Cu shares corners with 4 Cu (Cu–F–Cu 142 to 144°) and 2 Pu. Through its 6 F, Pu shares corners with 6 Cu. That count leaves out Rb.", "Against the structure on which the magnetic orders were first compared, the lowest one's relaxation shifts atoms by up to 0.04 Å.", "Occupations of the f shells' natural orbitals, out of 1 for each spin, with U = 1 eV on Pu: Pu, majority 0.99 × 4, 0.15, 0.14, 0.06 and minority 0.12, 0.11, 0.08, 0.04 × 2, 0.03, 0.00. These 5f orbitals are found without spin–orbit coupling, which would mix them, so the real states are combinations of them.", "The electrons with a U may settle in several states, and this is the lowest that a search found in this cell. The orbitals with a U have less symmetry than the starting structure, and the atoms were free to follow. An order of f orbitals can distort a crystal far more here than it really does.", "The band gap is direct, at the zone-boundary point k = (0, 0, 0.5). Both edges of the gap belong to the majority spin. Here k is in the reciprocal axes of the conventional cell.", "The crystal has moments on Cu, which has no U, and in our tests on such compounds the gap in r²SCAN+U was typically a third of HSE06's."]}, "run_times": {"relaxation_and_ground_state": ["The learned potential PET-OMat, first guess at the structure, which DFT may not use (18 atoms): 9 s on 4 vCPUs (AMD EPYC).", "r²SCAN+U single point, 12 runs (18 atoms, spin-polarised): from 51 s (3×3×3 k-mesh, light settings) to 3.5 min (50 k-points) on 4 vCPUs (Intel Xeon), summing to 19 min.", "r²SCAN+U single point, 18 runs (spin-polarised): from 13 s (18 atoms, 3×3×3 k-mesh, light settings) to 3.7 min (36 atoms, 72 k-points) on 16 vCPUs, summing to 20 min.", "r²SCAN+U search for the lowest filling of the orbitals, 3 runs (18 atoms, spin-polarised, light settings): from 46 s (8 k-points) to 6.9 min (2×2×2 k-mesh) on 4 vCPUs (Intel Xeon), summing to 11 min.", "r²SCAN+U relaxation, 4 runs (spin-polarised): from 2.5 min (18 atoms, 36 k-points, 9 steps) to 8.2 min (36 atoms, 18 k-points, 8 steps) on 16 vCPUs, summing to 20 min.", "r²SCAN+U single point with band energies, 3 runs (18 atoms, spin-polarised): from 46 s (3×3×3 k-mesh, bands at 18 k-points) to 3.1 min (144 k-points, bands at 24 k-points) on 16 vCPUs (Intel Xeon), summing to 7.0 min.", "r²SCAN+U+SOC single point with band energies (18 atoms, 3×3×3 k-mesh, bands at 18 k-points): 4.2 min on 16 vCPUs (Intel Xeon).", "Together these used 16 vCPU-hours."]}}